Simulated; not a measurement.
{"formula": "RhF4", "space_group": "P2_1/c", "property": "a calculation that gave no result", "of": {"calculation": "magnetocrystalline anisotropy", "settings": {"functional": "r2SCAN", "self-consistent": false}}, "method": {"name": "magnetocrystalline anisotropy, for the crystal as relaxed in r²SCAN+rVV10", "program": "dft"}, "notes": ["The remaining notes are on the crystal's structure and ground state.", "Without a U, the gap in r²SCAN+rVV10 of a compound with moments on an open d shell can be several times too narrow.", "r²SCAN+rVV10 can choose the wrong magnetic order, or give one to a crystal that really has none."], "caution": "The crystal's structure or ground state is in some doubt; see the notes after the results.", "structure": {"cell": {"a": 5.455, "b": 4.623, "c": 5.436, "beta": 118.87}, "sites": [["Rh", "2a", 0, 0, 0], ["F", "4e", 0.1716, 0.238, 0.3449], ["F", "4e", 0.3153, 0.7332, 0.6435]], "relaxed_in": "r²SCAN+rVV10", "starting_structure": "a calculated one from the Alexandria database"}, "ground_state": {"method": "r²SCAN+rVV10", "program": "dft", "energy_above_hull_meV_per_atom": 40, "magnetic_order": "antiferromagnetic"}, "notes_on_the_results": {"notes": ["The anisotropy is not settled, since second variation couldn't be solved, and self-consistent runs alone aren't made for an order of so low a symmetry. The finest k-mesh has 64 points, with a smearing of 0.05 eV.", "The remaining notes are on the crystal's structure and ground state.", "The crystal lies 40 meV per atom above another structure of this formula, one built by analogy with a form of IrF₄, in space group Fdd2.", "The ground state leaves out spin–orbit coupling, which is strong on Rh, and can change or remove the moments, and with them the order and any gap."]}, "run_times": {"this_calculation": ["r²SCAN single point with force-theorem magnetic anisotropy, stopped by an error (20 atoms, 64 k-points, spin-polarised): 33 s on 16 vCPUs (AMD EPYC).", "r²SCAN single point (20 atoms, 64 k-points, spin-polarised): 15 s on 16 vCPUs (AMD EPYC).", "pymatgen, Ewald sums of magnetic dipoles: 1 s on 4 vCPUs (AMD EPYC).", "Together these used 13 vCPU-minutes."]}}